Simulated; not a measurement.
{"formula": "ZrTi2Ni4As4", "space_group": "Pm", "property": "band gap", "method": {"name": "HSE06, without phonons or spin–orbit coupling", "program": "dft", "known_error": "In our tests HSE06 closed several narrow gaps, of up to 0.3 eV, and an optical one of 0.75 eV. A zero can also be false where the real crystal has a lower symmetry."}, "structure": {"cell": {"a": 6.268, "b": 3.711, "c": 7.095, "beta": 90.29}, "sites": [["Zr", "1a", 0, 0, 0], ["Ti", "1a", 0.4951, 0, 0.1359], ["Ti", "1b", 0.9387, 0.5, 0.6247], ["Ni", "1a", 0.0884, 0, 0.3772], ["Ni", "1a", 0.605, 0, 0.7525], ["Ni", "1b", 0.3193, 0.5, 0.8737], ["Ni", "1b", 0.835, 0.5, 0.2586], ["As", "1a", 0.235, 0, 0.6778], ["As", "1a", 0.7037, 0, 0.4374], ["As", "1b", 0.2273, 0.5, 0.215], ["As", "1b", 0.6951, 0.5, 0.9367]], "relaxed_in": "r²SCAN", "starting_structure": "a calculated one from the Open Quantum Materials Database"}, "values": {"band_gap_eV": 0.0}, "ground_state": {"method": "r²SCAN", "program": "dft", "energy_above_hull_meV_per_atom": 25, "band_gap_eV": 0.0, "magnetic_order": "none"}, "notes_on_the_results": {"notes": ["The valence and conduction bands overlap, by at least 0.45 eV."]}, "run_times": {"this_property": ["HSE06 single point with band energies (11 atoms, 96 k-points, bands at 12 k-points): 49 s on 16 vCPUs (AMD EPYC)."]}}